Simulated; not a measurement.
{"material": "amorphous SiO₂/largely crystalline HfO₂ with an oxide layer of 50% Al and 50% Ra", "family": "dipole layers between amorphous silica and largely crystalline hafnia", "design": {"dopant": "Ra", "codopant": "Al", "share": 50}, "added_cations_1e14_per_cm2": {"Al": 3.63, "Ra": 3.63}, "method": "Learned potentials made this structure. NEP89 quenched the two films, and PET-MAD relaxed them, and then, with every mass set to 25 u, melted the middle of the stack at 5000 K, held it at 3200 K for 4.5 ps, cooled it to 1400 K in 9 ps and then to 100 K, and relaxed it. r²SCAN at 500 eV (PAW, Γ point, dipole correction) then relaxed it for up to 12 steps, towards 0.12 eV/Å. Atoms tagged 0 stayed where the potentials put them, and those tagged 2 moved as one body. The undoped stacks' and crystalline oxides' values were calculated beforehand in the DFT code, with the same PAW files. A threshold shift is the vacuum step of a blank, which is the same stack with a layer of HfO₂, less this stack's.", "check_against_measurements": "This method missed its check: for six elements, differences between mean shifts were 0.32 V off, where 0.25 was allowed and predicting no change gives 0.44. That supports a large change's direction, and not its size. The other quantities are unchecked. Measured with Al alone, in other stacks: +40 mV for each 10¹⁴/cm² (Suarez-Segovia et al., IEEE Electron Device Letters), and +0.12 V for 0.56 nm of its oxide (Zheng et al., IEEE Transactions on Electron Devices, 2022). No measured shift was compared for Ra.", "limits": "There is no silicon channel, gate metal or fixed charge, and the layer was put at the interface by hand. The potentials have no explicit long-range electrostatics. PET-MAD's energies favour large dipoles more than r²SCAN's do, so it probably exaggerates differences between layers. The slab's free faces can set its gap. The melt's height is fixed by an assumed volume for each oxide, which the added thickness mostly repeats.", "note": "This is one small glass. Its step scatters from glass to glass by 0.6 to 1.2 V, depending on the layer, so only the mean of many is a prediction. A state's shares are as the DFT code divides it among the atoms, and another division would give other shares.", "zero_of_the_shifts": "The blank only adds HfO₂ to HfO₂, which should shift nothing, yet its vacuum step lies 0.26 ± 0.05 V from that of the stack with no layer, for an unknown cause. So the zero of these shifts is unsure by about that much, and those from the blank were mostly more negative than the measured ones.", "threshold_shift_of_all_cells_V": {"mean": -0.494, "standard_error": 0.077, "cells": 127, "mean_from_the_stack_with_no_layer": -0.227}, "r2SCAN": {"vacuum_step_hafnia_less_silica_eV": -2.738, "slab_gap_eV": 2.803, "highest_filled_state_shares": {"O": 0.95, "Si": 0.05, "Hf": 0.0, "Al": 0.0, "Ra": 0.0}, "lowest_empty_state_shares": {"O": 0.48, "Si": 0.0, "Hf": 0.52, "Al": 0.0, "Ra": 0.0}, "threshold_shift_V": 1.369, "largest_force_left_eV_per_angstrom": 0.088, "dopants": {"Al": {"effective_coordination_number": 4.05, "oxygen_bond_angstrom": 1.778, "share_of_its_oxygens_on_Si": 0.46, "share_of_its_oxygens_on_Hf": 0.54}, "Ra": {"effective_coordination_number": 5.87, "oxygen_bond_angstrom": 2.786, "share_of_its_oxygens_on_Si": 0.3, "share_of_its_oxygens_on_Hf": 0.78}}, "Si_O_Si_bridges": 43, "oxygens_on_one_Si": 11, "O_O_bonds": 0}, "structure_from_the_learned_potentials": {"cell_angstrom": [10.5, 10.5, 29.0], "elements": "O O Si O O O O Si Si O O Si O O O Si O O Si Si Si O O Si O O O Si O O Si Si O O O O O Si Si O O O Si Si O O Si O O Si O O O O O O O O O Si O Si Si O O O O Si Si O O Si Hf O O O Hf Hf O O O Hf O Hf O Hf Hf O O Hf Hf O O O O Hf O O O O Hf Hf O Hf Hf O O O O O O O O O Hf Hf Hf Hf O O O O O Hf O O Hf O O O O Hf O O O Hf Hf O O O Hf O O O O O O O Al Ra O Ra O Al O O Al O Ra O Al Ra", "tags": "100010111010110001101101111100110011101101010001000101011110010100001000112212121111212222222122211212122112112211121222122111111112122211221221111111111111111111", "positions_angstrom": [[9.735, 3.117, 10.007], [0.514, 7.755, 7.91], [7.578, 5.099, 5.948], [5.448, 2.96, 7.302], [0.171, 1.073, 11.424], [6.96, 9.418, 5.731], [1.371, 9.669, 12.629], [6.1, 2.569, 11.67], [2.477, 0.67, 9.211], [1.35, 4.02, 5.364], [2.193, 1.58, 13.205], [0.034, 3.964, 6.348], [1.122, 1.524, 9.171], [4.012, 9.357, 12.544], [3.249, 5.728, 5.594], [6.077, 6.374, 8.202], [7.47, 6.648, 5.374], [10.06, 5.881, 9.75], [10.052, 1.503, 9.891], [3.808, 7.034, 6.358], [5.392, 5.661, 11.217], [5.667, 4.106, 11.664], [5.039, 7.69, 5.529], [7.605, 3.195, 14.22], [0.775, 5.205, 14.166], [8.374, 0.63, 10.513], [6.394, 2.148, 10.125], [2.808, 5.038, 10.114], [6.71, 7.757, 7.635], [0.316, 5.029, 7.54], [6.914, 0.629, 9.714], [2.662, 9.023, 13.398], [4.504, 6.445, 7.732], [2.979, 3.756, 7.435], [7.381, 2.459, 12.769], [2.728, 0.447, 10.806], [9.528, 4.881, 11.932], [4.164, 3.02, 8.259], [10.337, 4.503, 10.612], [9.179, 3.721, 14.324], [4.05, 3.232, 5.111], [3.769, 5.877, 11.14], [5.555, 2.891, 5.696], [1.663, 0.69, 11.991], [9.461, 0.794, 8.542], [3.743, 1.508, 8.668], [9.966, 0.881, 7.013], [5.963, 10.095, 10.636], [0.534, 10.145, 6.7], [2.902, 4.169, 5.844], [2.411, 9.718, 8.439], [6.086, 6.092, 9.798], [6.595, 4.036, 5.184], [6.055, 6.546, 12.39], [0.008, 2.388, 6.736], [5.052, 1.449, 12.252], [6.368, 9.945, 13.326], [3.528, 5.219, 14.199], [2.3, 7.454, 13.596], [0.559, 6.25, 8.551], [9.084, 4.483, 5.782], [5.321, 10.306, 12.151], [1.488, 8.949, 7.354], [3.945, 3.95, 9.598], [8.576, 0.774, 6.202], [6.12, 1.372, 5.521], [6.996, 5.216, 7.483], [7.029, 0.372, 6.457], [2.189, 6.076, 14.445], [2.605, 8.134, 6.468], [6.599, 0.377, 8.081], [6.583, 7.89, 6.011], [2.239, 1.273, 15.254], [0.152, 0.517, 19.317], [6.447, 5.571, 23.881], [1.528, 0.323, 22.075], [5.569, 6.244, 17.115], [2.639, 9.07, 22.357], [0.276, 1.684, 15.202], [9.305, 3.821, 21.876], [7.543, 5.579, 17.03], [6.519, 3.824, 19.846], [1.417, 9.13, 17.75], [9.11, 4.752, 18.101], [4.005, 2.073, 23.845], [8.334, 7.35, 16.168], [0.053, 0.319, 23.462], [4.058, 0.324, 21.881], [9.254, 2.072, 23.836], [2.642, 2.072, 22.365], [7.889, 5.57, 22.353], [9.252, 5.575, 23.832], [6.449, 9.066, 23.881], [7.232, 1.993, 20.322], [1.196, 2.071, 23.889], [5.304, 0.317, 23.466], [4.056, 3.82, 21.881], [6.22, 7.108, 15.338], [2.663, 8.985, 20.22], [6.774, 3.818, 22.074], [3.874, 7.511, 19.617], [5.302, 7.318, 23.459], [8.509, 6.477, 14.22], [5.303, 3.819, 23.466], [7.891, 2.07, 22.358], [7.892, 5.519, 20.061], [7.553, 3.406, 18.156], [1.525, 3.821, 22.075], [4.101, 7.562, 17.606], [4.798, 4.479, 16.584], [9.303, 7.319, 21.87], [6.775, 0.319, 22.071], [5.463, 5.99, 19.262], [9.822, 6.802, 17.587], [5.955, 2.551, 16.999], [0.05, 3.82, 23.464], [0.069, 1.998, 20.485], [2.639, 5.572, 22.359], [1.195, 5.573, 23.883], [9.307, 0.324, 21.874], [2.194, 6.339, 19.226], [4.053, 7.318, 21.875], [6.448, 2.067, 23.885], [5.979, 0.245, 19.773], [10.197, 3.465, 19.296], [2.061, 1.976, 20.254], [2.204, 0.109, 18.972], [6.593, 4.443, 14.333], [2.238, 1.16, 17.271], [1.997, 6.467, 16.016], [4.196, 0.428, 19.091], [0.05, 7.32, 23.456], [7.856, 9.263, 20.206], [1.522, 7.321, 22.064], [4.005, 9.068, 23.831], [7.889, 9.069, 22.351], [7.134, 7.527, 19.659], [7.04, 7.944, 17.727], [6.773, 7.32, 22.064], [1.197, 9.067, 23.881], [1.319, 7.245, 17.663], [9.254, 9.071, 23.826], [4.004, 5.573, 23.836], [5.074, 3.069, 18.812], [8.611, 9.168, 15.614], [1.482, 4.344, 10.819], [2.112, 6.084, 9.079], [7.344, 2.205, 15.49], [3.866, 3.832, 15.185], [9.239, 0.63, 17.16], [2.802, 9.805, 14.836], [2.513, 3.773, 18.372], [5.484, 8.709, 19.894], [9.624, 5.284, 13.543], [2.176, 3.377, 15.527], [6.477, 0.774, 17.824], [0.36, 3.501, 15.209], [4.44, 2.138, 15.579], [8.86, 10.263, 13.005], [10.307, 4.15, 16.736], [6.7, 6.14, 13.908], [5.353, 9.7, 15.748]]}, "structure_after_r2SCAN": {"cell_angstrom": [10.5, 10.5, 29.0], "elements": "O O Si O O O O Si Si O O Si O O O Si O O Si Si Si O O Si O O O Si O O Si Si O O O O O Si Si O O O Si Si O O Si O O Si O O O O O O O O O Si O Si Si O O O O Si Si O O Si Hf O O O Hf Hf O O O Hf O Hf O Hf Hf O O Hf Hf O O O O Hf O O O O Hf Hf O Hf Hf O O O O O O O O O Hf Hf Hf Hf O O O O O Hf O O Hf O O O O Hf O O O Hf Hf O O O Hf O O O O O O O Al Ra O Ra O Al O O Al O Ra O Al Ra", "tags": "100010111010110001101101111100110011101101010001000101011110010100001000112212121111212222222122211212122112112211121222122111111112122211221221111111111111111111", "positions_angstrom": [[9.752, 3.08, 10.091], [0.514, 7.755, 7.91], [7.578, 5.099, 5.948], [5.448, 2.96, 7.302], [0.149, 0.897, 11.43], [6.96, 9.418, 5.731], [1.446, 9.593, 12.659], [6.154, 2.559, 11.676], [2.477, 0.665, 9.222], [1.35, 4.02, 5.364], [2.242, 1.528, 13.161], [0.034, 3.964, 6.348], [1.118, 1.514, 9.213], [4.12, 9.33, 12.569], [3.249, 5.728, 5.594], [6.077, 6.374, 8.202], [7.47, 6.648, 5.374], [10.064, 5.872, 9.754], [10.03, 1.45, 9.937], [3.808, 7.034, 6.358], [5.42, 5.647, 11.222], [5.676, 4.091, 11.66], [5.039, 7.69, 5.529], [7.665, 3.134, 14.212], [0.842, 5.178, 14.169], [8.377, 0.603, 10.493], [6.424, 2.153, 10.118], [2.828, 5.049, 10.116], [6.71, 7.757, 7.635], [0.316, 5.029, 7.54], [6.923, 0.638, 9.697], [2.766, 9.0, 13.422], [4.504, 6.445, 7.732], [2.979, 3.756, 7.435], [7.43, 2.478, 12.745], [2.732, 0.38, 10.8], [9.582, 4.931, 11.945], [4.164, 3.02, 8.259], [10.36, 4.488, 10.626], [9.236, 3.685, 14.344], [4.05, 3.232, 5.111], [3.797, 5.882, 11.142], [5.555, 2.891, 5.696], [1.664, 0.61, 11.989], [9.461, 0.794, 8.542], [3.743, 1.508, 8.668], [9.966, 0.881, 7.013], [5.966, 10.078, 10.566], [0.534, 10.145, 6.7], [2.902, 4.169, 5.844], [2.411, 9.718, 8.439], [6.104, 6.099, 9.799], [6.595, 4.036, 5.184], [6.127, 6.523, 12.39], [0.008, 2.388, 6.736], [5.12, 1.413, 12.246], [6.554, 9.887, 13.166], [3.616, 5.18, 14.171], [2.384, 7.429, 13.641], [0.559, 6.25, 8.551], [9.084, 4.483, 5.782], [5.412, 10.283, 12.109], [1.488, 8.949, 7.354], [3.958, 3.962, 9.589], [8.576, 0.774, 6.202], [6.12, 1.372, 5.521], [6.996, 5.216, 7.483], [7.029, 0.372, 6.457], [2.275, 6.025, 14.449], [2.605, 8.134, 6.468], [6.599, 0.377, 8.081], [6.583, 7.89, 6.011], [2.36, 1.262, 15.204], [0.132, 0.293, 19.232], [6.386, 5.529, 23.887], [1.467, 0.281, 22.081], [5.6, 6.217, 17.116], [2.578, 9.028, 22.363], [0.415, 1.693, 15.148], [9.244, 3.779, 21.882], [7.588, 5.497, 17.068], [6.499, 3.789, 19.816], [1.514, 8.998, 17.72], [9.145, 4.646, 18.107], [3.943, 2.031, 23.851], [8.404, 7.262, 16.184], [-0.009, 0.278, 23.468], [3.997, 0.282, 21.887], [9.192, 2.031, 23.842], [2.581, 2.031, 22.372], [7.828, 5.528, 22.359], [9.19, 5.534, 23.838], [6.387, 9.024, 23.887], [7.183, 1.939, 20.345], [1.134, 2.029, 23.895], [5.242, 0.275, 23.472], [3.994, 3.778, 21.888], [6.272, 7.023, 15.349], [2.656, 8.924, 20.243], [6.713, 3.776, 22.08], [3.894, 7.459, 19.634], [5.241, 7.276, 23.465], [8.558, 6.434, 14.211], [5.242, 3.777, 23.473], [7.829, 2.028, 22.364], [7.912, 5.461, 20.095], [7.544, 3.344, 18.163], [1.464, 3.779, 22.081], [4.112, 7.494, 17.642], [4.852, 4.442, 16.602], [9.241, 7.278, 21.876], [6.714, 0.277, 22.077], [5.51, 5.952, 19.302], [9.909, 6.69, 17.587], [5.994, 2.475, 17.004], [-0.011, 3.779, 23.47], [0.009, 1.711, 20.422], [2.578, 5.53, 22.365], [1.133, 5.531, 23.889], [9.245, 0.282, 21.88], [2.238, 6.23, 19.284], [3.992, 7.276, 21.881], [6.386, 2.025, 23.891], [6.036, 0.172, 19.7], [10.086, 3.212, 19.282], [1.994, 1.841, 20.234], [2.242, 0.02, 18.897], [6.647, 4.386, 14.352], [2.21, 1.09, 17.235], [2.095, 6.344, 16.036], [4.227, 0.328, 19.077], [-0.011, 7.278, 23.462], [7.842, 9.21, 20.24], [1.46, 7.279, 22.07], [3.944, 9.027, 23.837], [7.828, 9.028, 22.357], [7.161, 7.454, 19.661], [7.084, 7.849, 17.736], [6.712, 7.278, 22.07], [1.135, 9.026, 23.887], [1.41, 7.129, 17.675], [9.193, 9.029, 23.832], [3.942, 5.531, 23.842], [5.072, 2.997, 18.804], [8.619, 9.04, 15.559], [1.504, 4.354, 10.824], [2.111, 6.093, 9.088], [7.387, 2.167, 15.497], [3.95, 3.816, 15.191], [9.367, 0.63, 16.936], [2.925, 9.786, 14.846], [2.462, 3.637, 18.307], [5.508, 8.644, 19.906], [9.676, 5.227, 13.573], [2.264, 3.375, 15.526], [6.543, 0.698, 17.804], [0.451, 3.472, 15.205], [4.484, 2.103, 15.553], [8.928, 9.338, 12.431], [10.371, 4.06, 16.757], [6.742, 6.068, 13.919], [5.627, 9.676, 15.56]]}, "run_times": ["melt and quench of 2 cells with the learned potential PET-MAD, 64 runs (162 atoms): 1,942 to 4,843 s each on 4 vCPUs (AMD EPYC, Intel Xeon).", "r²SCAN relaxation, 128 runs (162 atoms): 213 to 3,487 s each on 16 vCPUs (AMD EPYC, Intel Xeon).", "HSE06 single point, 4 runs (162 atoms): 489 to 642 s each on 16 vCPUs (AMD EPYC)."]}